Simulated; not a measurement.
{"formula": "VO", "space_group": "Pmmn", "property": "altermagnetism and spin splitting", "method": {"name": "r²SCAN+U (U = 1 eV on V)", "program": "dft", "known_error": "Its classing of a given order agreed with a second analysis for all 137 antiferromagnets in our tests, so it is as sure as the calculated order and structure."}, "notes": ["These values belong to the calculated collinear order, which may well not be the real one, and another order would have others.", "In the calculated order, spins are opposed in all of the V–V pairs at 2.95 Å and in none at 3.15 Å. The real crystal's pattern can be another.", "The remaining notes are on the crystal's structure and ground state.", "A non-collinear magnetic order, of which none was calculated, may be lower.", "In our tests on oxides, the gap in r²SCAN with a U missed measured ones by 0.5 eV on average, and was about as often too wide as too narrow.", "r²SCAN+U can choose the wrong magnetic order, or give one to a crystal that really has none."], "caution": "The crystal's structure or ground state is in some doubt; see the notes after the results.", "structure": {"origin_choice": 2, "cell": {"a": 3.149, "b": 4.299, "c": 2.958}, "sites": [["V", "2a", 0.25, 0.25, 0.2146], ["O", "2b", 0.25, 0.75, 0.2818]], "relaxed_in": "r²SCAN+U (U = 1 eV on V)", "starting_structure": "a calculated one from the Materials Project"}, "values": {"is_altermagnet": false, "largest_spin_moment_within_a_sphere_μB": 2.17}, "ground_state": {"method": "r²SCAN+U", "program": "dft", "energy_above_hull_meV_per_atom": 0, "magnetic_order": "antiferromagnetic"}, "notes_on_the_results": {"notes": ["It isn't an altermagnet, since a translation takes one spin's atoms to the other's, which makes the two spins' bands the same at every k-point. None of the orders that were searched is one.", "The remaining notes are on the crystal's structure and ground state.", "The crystal's relaxation began in space group C2/m with 4 atoms in the primitive cell, and ended within 0.03 Å of the higher symmetry of space group Pmmn.", "The lowest calculated mixture of competing phases rests on the fitted energy of V, with which that metal's compounds are usually off by 0.1 eV for each of its atoms, and seldom by over 0.3. Alloys and other metal-rich compounds of V are left out in r²SCAN+U, and one of them might lower the mixture."]}}